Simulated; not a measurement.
{"formula": "Y2TaIr4Ge3", "space_group": "P-4m2", "property": "Bader charges", "method": {"name": "r²SCAN, with Bader's analysis of the density", "program": "our DFT code", "known_error": "In our tests on over 100 crystals, our DFT code's and VASP's mean charges of an element differed by 0.01 e in the median, and by about 0.3 e at most, in perchlorates, where our DFT code's match a calculation with all the electrons."}, "notes": ["Sites are numbered by element in the order of the structure's list, and are given only where an element's atoms differ by 0.05 e or more.", "A Bader charge is not an oxidation state: in a salt it's usually smaller, and in an alloy it also counts how the atoms share the space.", "Our own script averages the atoms' charges, and gives any maximum of the density on a bond between two like atoms of a non-metal or metalloid to those atoms.", "Electrons between the atoms, as in an electride, count as an atom's unless the density has a maximum there.", "The values leave out spin–orbit coupling."], "values": {"mean_charges_e": {"Y": 1.81, "Ta": 1.35, "Ir": -1.35, "Ge": 0.14}, "charges_of_unlike_sites_e": {"Ir1": -0.93, "Ir2": -0.95, "Ir3": -1.76, "Ge1": 0.09, "Ge2": 0.16}, "mean_basin_volumes_Å3": {"Y": 15.0, "Ta": 14.8, "Ir": 22.9, "Ge": 15.0}}, "structure": {"cell": {"a": 4.119, "c": 10.688}, "sites": [["Y", "2g", 0, 0.5, 0.2665], ["Ta", "1a", 0, 0, 0], ["Ir", "1c", 0.5, 0.5, 0.5], ["Ir", "1d", 0, 0, 0.5], ["Ir", "2g", 0, 0.5, 0.8582], ["Ge", "1b", 0.5, 0.5, 0], ["Ge", "2g", 0, 0.5, 0.6297]], "relaxed_in": "r²SCAN", "starting_structure": "a calculated one from the Alexandria database"}, "ground_state": {"method": "r²SCAN", "program": "our DFT code", "energy_above_hull_meV_per_atom": 59, "magnetic_order": "none"}, "run_times": {"this_property": ["Our DFT code, r²SCAN single point with Bader charges (10 atoms, 486 k-points): 61 s on 4 vCPUs (Intel Xeon)."]}}